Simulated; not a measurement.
{"formula": "Sr2CaPd7B2", "space_group": "R-3m", "property": "Bader charges", "method": {"name": "r²SCAN, with Bader's analysis of the density", "program": "our DFT code", "known_error": "In our tests on over 100 crystals, our DFT code's and VASP's mean charges of an element differed by 0.01 e in the median, and by about 0.3 e at most, in perchlorates, where our DFT code's match a calculation with all the electrons."}, "notes": ["Sites are numbered by element in the order of the structure's list, and are given only where an element's atoms differ by 0.05 e or more.", "A Bader charge is not an oxidation state: in a salt it's usually smaller, and in an alloy it also counts how the atoms share the space.", "Our own script averages the atoms' charges, and gives any maximum of the density on a bond between two like atoms of a non-metal or metalloid to those atoms.", "Electrons between the atoms, as in an electride, count as an atom's unless the density has a maximum there."], "structure": {"cell": {"a": 5.555, "c": 23.255}, "sites": [["Sr", "6c", 0, 0, 0.1428], ["Ca", "3a", 0, 0, 0], ["Pd", "3b", 0, 0, 0.5], ["Pd", "18h", 0.1655, 0.8345, 0.3958], ["B", "6c", 0, 0, 0.3317]], "relaxed_in": "r²SCAN", "starting_structure": "a calculated one from the Open Quantum Materials Database"}, "values": {"mean_charges_e": {"Sr": 1.31, "Ca": 1.42, "Pd": -0.61, "B": 0.12}, "charges_of_unlike_sites_e": {"Pd1": -0.8, "Pd2": -0.58}, "mean_basin_volumes_Å3": {"Sr": 18.4, "Ca": 12.9, "Pd": 20.4, "B": 7.5}}, "ground_state": {"method": "r²SCAN", "program": "our DFT code", "energy_above_hull_meV_per_atom": 20, "magnetic_order": "none"}, "run_times": {"this_property": ["Our DFT code, r²SCAN single point with Bader charges (12 atoms, 500 k-points): 31 s on 4 vCPUs (AMD EPYC)."]}}